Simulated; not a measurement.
{"formula": "HfNb3Al2C2", "space_group": "P3m1", "property": "Bader charges", "method": {"name": "r²SCAN, with Bader's analysis of the density", "program": "our DFT code", "known_error": "In our tests on over 100 crystals, our DFT code's and VASP's mean charges of an element differed by 0.01 e in the median, and by about 0.3 e at most, in perchlorates, where our DFT code's match a calculation with all the electrons."}, "notes": ["Sites are numbered by element in the order of the structure's list, and are given only where an element's atoms differ by 0.05 e or more.", "A Bader charge is not an oxidation state: in a salt it's usually smaller, and in an alloy it also counts how the atoms share the space.", "Our own script averages the atoms' charges, and gives any maximum of the density on a bond between two like atoms of a non-metal or metalloid to those atoms.", "Electrons between the atoms, as in an electride, count as an atom's unless the density has a maximum there.", "The values leave out spin–orbit coupling."], "values": {"mean_charges_e": {"Hf": 1.49, "Nb": 1.07, "Al": -0.42, "C": -1.93}, "charges_of_unlike_sites_e": {"Nb1": 1.04, "Nb2": 1.07, "Nb3": 1.09, "Al1": -0.31, "Al2": -0.53, "C1": -1.85, "C2": -2.0}, "mean_basin_volumes_Å3": {"Hf": 13.8, "Nb": 14.8, "Al": 19.2, "C": 11.6}}, "structure": {"cell": {"a": 3.135, "c": 14.084}, "sites": [["Hf", "1a", 0, 0, 0], ["Nb", "1a", 0, 0, 0.3264], ["Nb", "1b", "1/3", "2/3", 0.502], ["Nb", "1b", "1/3", "2/3", 0.819], ["Al", "1a", 0, 0, 0.6601], ["Al", "1b", "1/3", "2/3", 0.1682], ["C", "1c", "2/3", "1/3", 0.414], ["C", "1c", "2/3", "1/3", 0.9072]], "relaxed_in": "r²SCAN", "starting_structure": "a calculated one, made by putting other elements into a structure from the Materials Project or the Crystallography Open Database and relaxing it with the learned potential PET-OMat"}, "ground_state": {"method": "r²SCAN", "program": "our DFT code", "energy_above_hull_meV_per_atom": 45, "magnetic_order": "none"}, "run_times": {"this_property": ["Our DFT code, r²SCAN single point with Bader charges (8 atoms, 972 k-points): 30 s on 4 vCPUs (AMD EPYC)."]}}